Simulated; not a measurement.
{"formula": "BaSr7Mn2Ti6O24", "space_group": "Amm2", "property": "magnetic ground state among collinear orders", "method": {"name": "r²SCAN+U (U = 1.7 eV on Mn and 1.4 eV on Ti)", "program": "dft", "known_error": "On oxides and halides with a U in our tests, it told rightly whether a magnet has a net moment or is an antiferromagnet in 158 of 184, missed measured ordered moments by 0.3 μB on average, and gave an order to 10 of 11 that really have none. Its competing phases and elements may have used any of our builds. Put on one zero, their energies agreed within 0.13 meV per atom in nine of ten, but about one magnetic run in fifty ended in another state."}, "notes": ["The moments are spins alone, and a site's is that within a sphere whose radius is about 0.4 of its atom's shortest bond.", "In our tests on oxides, the gap in r²SCAN with a U missed measured ones by 0.5 eV on average, and was about as often too wide as too narrow."], "caution": "Some of these results are doubtful; see the notes after them.", "values": {"magnetic_order": "antiferromagnetic", "kind_of_order_is_decided_in_this_method": true, "net_moment_μB_per_formula_unit": 0.0, "site_moments_μB": {"Mn": [2.58, -2.58]}, "list_of_orders": [{"order": "the ground state's order (spins opposed in all of the Mn–Mn pairs at 3.88 Å, all at 3.92 Å and all at 7.79 Å)", "energy_meV_per_magnetic_atom": -26}, {"order": "spins opposed in all of the Mn–Mn pairs at 3.88 Å, all at 3.92 Å and half at 7.79 Å", "energy_meV_per_magnetic_atom": -25}, {"order": "spins opposed in all of the Mn–Mn pairs at 3.88 Å, all at 3.92 Å and none at 7.79 Å", "energy_meV_per_magnetic_atom": -25}, {"order": "spins opposed in all of the Mn–Mn pairs at 3.88 Å, none at 3.92 Å and all at 7.79 Å", "energy_meV_per_magnetic_atom": -16.6}, {"order": "parallel spins", "energy_meV_per_magnetic_atom": 0}]}, "structure": {"cell": {"a": 7.797, "b": 11.012, "c": 11.011}, "sites": [["Ba", "2a", 0, 0, 0.0005], ["Sr", "2a", 0, 0, 0.495], ["Sr", "2b", 0.5, 0, 0.0014], ["Sr", "2b", 0.5, 0, 0.4947], ["Sr", "4d", 0, 0.2466, 0.2474], ["Sr", "4e", 0.5, 0.2469, 0.2473], ["Mn", "4c", 0.2516, 0, 0.2486], ["Ti", "4c", 0.2512, 0, 0.7465], ["Ti", "8f", 0.2512, 0.2482, 0.4969], ["O", "2a", 0, 0, 0.2535], ["O", "2a", 0, 0, 0.7459], ["O", "2b", 0.5, 0, 0.2486], ["O", "2b", 0.5, 0, 0.7459], ["O", "4d", 0, 0.2468, 0.4973], ["O", "4e", 0.5, 0.2486, 0.4991], ["O", "8f", 0.252, 0.1222, 0.3715], ["O", "8f", 0.2502, 0.1249, 0.6221], ["O", "8f", 0.2529, 0.1242, 0.1275], ["O", "8f", 0.254, 0.1271, 0.8722]], "relaxed_in": "r²SCAN+U (U = 1.7 eV on Mn and 1.4 eV on Ti)", "starting_structure": "a calculated one from the Materials Project"}, "ground_state": {"method": "r²SCAN+U", "program": "dft", "energy_above_hull_meV_per_atom": 15}, "notes_on_the_results": {"notes": ["By their coarse meshes of k-points, the list's energies can be several meV off.", "Spins are opposed in all of the Mn–Mn pairs at 3.87 Å and in all at 3.92 Å. The spins form alternating (110) layers, 3.2 Å apart. The pairs that O bridges at over 140° are Mn–O–Mn at 3.87 Å (180°) and 3.92 Å (177°), all opposed.", "This is the lowest state found from 18 collinear starts. The list's distances and energies, per Mn, are from rougher runs with fewer k-points, on the structure relaxed from parallel spins. With the two compared states relaxed and with the full k-points, this state lies 27 meV per Mn below parallel spins. The list leaves out further states, from −15.6 up."]}}